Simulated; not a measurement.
{"formula": "Li4PtRhO6", "space_group": "C2", "property": "Bader charges", "method": {"name": "r²SCAN, with Bader's analysis of the density", "program": "our DFT code", "known_error": "In our tests on over 100 crystals, our DFT code's and VASP's mean charges of an element differed by 0.01 e in the median, and by about 0.3 e at most, in perchlorates, where our DFT code's match a calculation with all the electrons."}, "notes": ["Sites are numbered by element in the order of the structure's list, and are given only where an element's atoms differ by 0.05 e or more.", "A Bader charge is not an oxidation state: in a salt it's usually smaller, and in an alloy it also counts how the atoms share the space.", "Our own script averages the atoms' charges, and gives any maximum of the density on a bond between two like atoms of a non-metal or metalloid to those atoms.", "The values leave out spin–orbit coupling.", "The remaining notes are on the crystal's structure and ground state.", "The magnetic orders were compared without spin–orbit coupling, which is strong on Rh, and can change which is lowest.", "r²SCAN can choose the wrong magnetic order, or give one to a crystal that really has none."], "caution": "The crystal's structure or ground state is in some doubt; see the notes after the results.", "values": {"mean_charges_e": {"Li": 0.91, "Pt": 1.56, "Rh": 1.55, "O": -1.12}, "charges_of_unlike_sites_e": {"O1": -1.17, "O2": -1.13, "O3": -1.07}, "mean_basin_volumes_Å3": {"Li": 2.9, "Pt": 12.1, "Rh": 10.7, "O": 12.4}}, "structure": {"cell": {"a": 5.189, "b": 8.804, "c": 5.091, "beta": 110.08}, "sites": [["Li", "2a", 0, 0, 0], ["Li", "2a", 0, 0.3181, 0], ["Li", "2a", 0, 0.647, 0], ["Li", "2b", 0, 0.1508, 0.5], ["Pt", "2b", 0, 0.8211, 0.5], ["Rh", "2b", 0, 0.4867, 0.5], ["O", "4c", 0.2363, 0.6534, 0.7397], ["O", "4c", 0.2492, 0.4816, 0.2642], ["O", "4c", 0.2492, 0.8313, 0.2715]], "relaxed_in": "r²SCAN", "starting_structure": "a calculated one from the Open Quantum Materials Database"}, "ground_state": {"method": "r²SCAN", "program": "our DFT code", "energy_above_hull_meV_per_atom": 9, "magnetic_order": "antiferromagnetic"}, "notes_on_the_results": {"notes": ["The remaining notes are on the crystal's structure and ground state.", "Without a U, the gap in r²SCAN of a compound with moments on an open d shell can be several times too narrow."]}, "run_times": {"this_property": ["Our DFT code, r²SCAN single point with Bader charges (24 atoms, 196 k-points, spin-polarised): 86 s on 16 vCPUs (Intel Xeon)."]}}